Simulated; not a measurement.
{"formula": "MgCd4O5", "space_group": "I4/mmm", "property": "electronic permittivity and Born charges", "method": {"name": "HSE06 perturbation theory, with the ions held, on the structure from r²SCAN", "program": "dft", "known_error": "In our tests of HSE06 on 19 crystals without moments, the electronic permittivity was typically 2% from the measured one, and at worst 35% too low."}, "notes": ["The indices and the reflectance, at normal incidence, hold well below the gap and above the vibrations, and the polarisability is by Clausius and Mossotti's relation. A single permittivity is a mean over directions, and the single index and the reflectance follow from the mean electronic permittivity. The principal indices are listed lowest first, and the birefringence is their spread.", "Tensors have x along a and y in the plane of a and b, and a Born tensor is that of the atom at its site's listed position, with a row for each direction of the field. An element's sites are numbered in the structure's order.", "The structure's stability wasn't tested in HSE06.", "The remaining notes are on the crystal's structure and ground state.", "Another structure of this formula, one from Alexandria in space group I4/m, lies 15 meV per atom below the crystal.", "The gap of an oxide of Zn, Cd, In or tetravalent Sn in r²SCAN is often half the real one."], "caution": "Some of these results are doubtful; see the notes after them.", "structure": {"cell": {"a": 3.281, "c": 23.119}, "sites": [["Mg", "2a", 0, 0, 0], ["Cd", "4e", 0, 0, 0.1977], ["Cd", "4e", 0, 0, 0.4029], ["O", "2b", 0, 0, 0.5], ["O", "4e", 0, 0, 0.0924], ["O", "4e", 0, 0, 0.3008]], "relaxed_in": "r²SCAN", "starting_structure": "a calculated one from the Alexandria database"}, "values": {"electronic_permittivity": 4.74, "refractive_index": 2.18, "principal_refractive_indices": [2.157, 2.188, 2.188], "birefringence": 0.031, "reflectance_below_the_gap": 0.137, "electronic_polarisability_Å3_per_formula_unit": 16.5, "electronic_permittivity_tensor": [[4.79, 0, 0], [0, 4.79, 0], [0, 0, 4.65]], "born_charges_e": [{"site": "Mg", "mean": 2.24, "tensor": [[2.12, 0, 0], [0, 2.12, 0], [0, 0, 2.48]]}, {"site": "Cd1", "mean": 2.41, "tensor": [[2.49, 0, 0], [0, 2.49, 0], [0, 0, 2.25]]}, {"site": "Cd2", "mean": 2.44, "tensor": [[2.43, 0, 0], [0, 2.43, 0], [0, 0, 2.46]]}, {"site": "O1", "mean": -2.32, "tensor": [[-2.08, 0, 0], [0, -2.08, 0], [0, 0, -2.81]]}, {"site": "O2", "mean": -2.41, "tensor": [[-2.47, 0, 0], [0, -2.47, 0], [0, 0, -2.3]]}, {"site": "O3", "mean": -2.41, "tensor": [[-2.49, 0, 0], [0, -2.49, 0], [0, 0, -2.25]]}]}, "ground_state": {"method": "r²SCAN", "program": "dft", "energy_above_hull_meV_per_atom": 60, "magnetic_order": "none"}, "notes_on_the_results": {"notes": ["Those differ slightly, which adds to the error of any difference between the runs, and can by itself fail a check.", "The field's k-mesh was a little too coarse. So HSE06's response is corrected by two thirds of the change that r²SCAN shows from that mesh to a converged one, since HSE06's electronic permittivity changed by about that share in our tests. Uncorrected, the mean electronic permittivity is 4.69.", "Where the gap without exact exchange is narrow or closed, as it is here, HSE06's electronic permittivity can be far off."]}, "run_times": {"this_property": ["HSE06 single point (10 atoms, 81 k-points): 14 s on 16 vCPUs (AMD EPYC).", "HSE06 DFPT permittivity and Born charges with their ground state (10 atoms, 81 k-points): 11 min on 16 vCPUs (AMD EPYC).", "r²SCAN DFPT permittivity and Born charges with their ground state (10 atoms, 81 k-points): 2.1 min on 4 vCPUs (AMD EPYC).", "r²SCAN DFPT permittivity and Born charges with their ground state (10 atoms, 200 k-points, further k-points of its own for the field's response): 36 s on 16 vCPUs (AMD EPYC).", "Together these used 3.2 vCPU-hours."]}}